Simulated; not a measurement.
{"formula": "CaIn2Te4", "space_group": "Cccm", "property": "refractive index and optical absorption", "method": {"name": "r²SCAN+rVV10 by independent particles, moved to HSE06's gap, without excitons, local fields, phonons or spin–orbit coupling", "program": "dft", "known_error": "In our tests on 54 crystals with direct gaps over 1.2 eV, it missed the refractive index measured below the gap by 3% on average, while Abbe numbers were about a quarter too high, and absorption near the edge was often only half the measured."}, "notes": ["If p, d or f levels of Te form a band edge, spin–orbit coupling mixes them, which can brighten a weak or forbidden transition, though not one that parity forbids, and can shrink the spread between polarisations.", "The onsets share the error of HSE06's gap. In our tests on 150 semiconductors to which it gave 1 to 4 eV, HSE06 missed the measured gap by 0.3 eV on average, and was up to about 1 eV too narrow in ionic ones.", "Coordinates of k are in the reciprocal axes of the conventional cell.", "The remaining notes are on the crystal's structure and ground state.", "Without spin–orbit coupling, a narrow gap in r²SCAN+rVV10 of a compound of Sb, Te, Hg or Tl can be too wide as well as too narrow."], "caution": "Some of these results are doubtful; see the notes after them.", "structure": {"cell": {"a": 7.168, "b": 11.482, "c": 11.538}, "sites": [["Ca", "4a", 0, 0, 0.25], ["In", "8l", 0.0032, 0.2699, 0], ["Te", "8k", 0.25, 0.25, 0.1885], ["Te", "8l", 0.2207, 0.9365, 0]], "relaxed_in": "r²SCAN+rVV10", "starting_structure": "a calculated one from the Alexandria database"}, "values": {"refractive_index_at_long_wavelengths": 2.99, "electronic_permittivity": 8.94, "refractive_index_at_589_nm": 3.65, "refractive_index_at_589_nm_by_polarisation": {"along a": 3.99, "along b": 3.52, "along c": 3.41}, "birefringence_at_long_wavelengths": 0.381, "birefringence_at_589_nm": 0.58, "abbe_number": null, "onset_of_direct_absorption_at_1_per_μm_eV": 2.15, "onset_above_band_gap_eV": 0.67, "onset_of_direct_absorption_at_10_per_μm_eV": 2.42, "direct_absorption_at_589_nm_per_μm": 0.71, "efficiency_of_an_ideal_solar_cell_0.5_μm_thick_by_direct_absorption_percent": 12.8}, "ground_state": {"method": "r²SCAN+rVV10", "program": "dft", "energy_above_hull_meV_per_atom": 33, "magnetic_order": "none"}, "notes_on_the_results": {"notes": ["Every transition is moved up by 0.39 eV, which makes the least direct gap 1.82 eV, as in HSE06. The band gap in HSE06 is 1.48 eV, and without phonons nothing is absorbed between the two.", "The transition across r²SCAN+rVV10's least direct gap, at a point near k = (0.54, 0, 0), is forbidden or nearly so: its Kane energy 2|p|²/m is under 0.01 eV. The first transition at that point whose mean Kane energy is 1 eV or more lies 0.89 eV higher.", "Direct absorption that is under 1 per μm, but can still matter in a thick piece, begins at the least direct gap of 1.82 eV.", "Some polarisation reaches 1 per μm at 2.08 eV, and at 2.26 eV all of them do, a spread of 0.18 eV. By axis, it is first reached at 2.26 eV along a, 2.14 eV along b and 2.08 eV along c.", "Up to 9 eV, the mean ε₂, smoothed, has peaks of 15 at 3.1 eV and 14 at 4.8 eV.", "Light of 589 nm lies above the direct gap, so the index there is the real part of a complex one, which we haven't tested and which can change fast with the wavelength. The mean index rises by 0.7178 from 656 to 486 nm, for an Abbe number of 3.7, which doesn't count, since the crystal absorbs at or near those wavelengths.", "Sunlight (AM1.5G) offers 29.8 mA/cm² above the band gap of 1.48 eV, of which a film 500 nm thick on a mirror, with no reflection at its front, absorbs 12.1 by direct transitions. With only the radiative loss of a perfect absorber with that gap, a film's efficiency would be 12.8%. With so indirect a gap a real film also absorbs with a phonon's help, as silicon does, and could be far more efficient.", "Spin–orbit coupling, which is left out, narrows the least direct gap by 0.10 eV, and may move the onsets by as much.", "The remaining notes are on the crystal's structure and ground state.", "Learned potentials relaxed some other structures of this formula and put them higher, and DFT didn't calculate them, so one may still be lower."]}, "run_times": {"this_property": ["HSE06 single point with band energies (14 atoms, 32 k-points, bands at 4 k-points): 37 s on 32 vCPUs (AMD EPYC).", "r²SCAN+rVV10 single point with independent-particle optics, 2 runs (14 atoms, 32 k-points): 44 s (1 k-point for the optics, 34 empty bands) and 7.7 min (92 empty bands) on 4 vCPUs (AMD EPYC).", "Together these used 53 vCPU-minutes."]}}